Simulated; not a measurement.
{"material": "amorphous In₆₄Zn₃₁W₅ oxide", "family": "amorphous oxide semiconductors", "design": {"base": "In", "second": "W", "second_percent": 5, "third": "Zn", "third_percent": 31, "fourth": null, "fourth_percent": 0}, "nominal_atomic_percent": {"In": 26.45, "O": 58.68, "W": 2.07, "Zn": 12.81}, "method": "One cell of this glass, which learned potentials quenched from the melt and DFT then relaxed. One cell's values scatter about the glass's. Springs kept the hot anions from pairing. So fast a quench leaves more disorder than a real glass has, and the composition may really crystallise or unmix. VASP then calculated the cells in r²SCAN+rVV10 at one k-point, without spin. A cell counts as relaxed if no force is over 0.15 eV/Å. A learned potential proposes how the ions follow a strain or a field, and directions in which it slides are pinned. That can leave one cell's modulus a fifth too high. The moduli are Voigt's averages, an upper bound. Neighbours are counted within 1.32 times the cation's usual distance to its three nearest anions, and their means are over the cations. The mean bond length averages each kind of bond's median. The formation energy is from the elements' crystals and molecules, whose runs had their own cutoff and k-meshes, with no correction. The electrons' responses are plain r²SCAN's. The spectrum is of independent electrons on a finer mesh, with the empty bands raised by HSE06's shift. Tauc's line is fitted where α is 30,000 to 200,000 per cm, and no gap is given where it ends well below the cells' lowest transitions. The index is at 633 nm, from ε∞ in a finite field, with that spectrum's dispersion.", "check_against_measurements": {"summary": "Against measurements on dense films and bulk glasses of oxides and oxynitrides, this method's mean error, and its root-mean-square error in a change, were: density 1% low and 5% (45 cases); Young's modulus 18% low and 21% (29 cases); index 1% high and 3% (34 cases); dielectric constant κ 3% low and 37% (76 cases); Tauc gap 13% low and 23% (31 cases, and 1 with no value). Over amorphous materials of all sorts, they were 1% high and 2% for 50 bond lengths, and 1% high and 13% for 53 coordination numbers. No formation energy or thermal conductivity was compared.", "properties": {"density": {"bar": "met", "least_change_taken_as_resolved": "12%"}, "Young's modulus": {"bar": "missed, with an error in a change of 21% (23% among films), against a bar of 11% and 64% for predicting no change", "least_change_taken_as_resolved": "26%"}, "refractive index": {"bar": "missed, with an error in a change of 4.1% among films, against a bar of 3.5% and 19% for predicting no change", "least_change_taken_as_resolved": "7%"}, "dielectric constant κ": {"bar": "missed, with an error in a change of 37% (45% among films), against a bar of 15% and 90% for predicting no change", "least_change_taken_as_resolved": "57%"}, "mean bond length": {"bar": "missed, with an error in a change of 2.7% among films, against a bar of 2% and 22% for predicting no change", "least_change_taken_as_resolved": "4%"}, "mean coordination number": {"bar": "missed, with an error in a change of 13% (15% among films), against a bar of 10% and 69% for predicting no change", "least_change_taken_as_resolved": "17%"}}}, "atoms_in_the_cell": {"In": 26, "O": 57, "W": 2, "Zn": 12}, "density_g_per_cm3": 6.67, "youngs_modulus_gpa": 96.204, "mean_coordination": 5.25, "mean_bond_length_angstrom": 2.11, "formation_energy_ev_per_atom": -1.762, "bulk_modulus_gpa": 99.675, "shear_modulus_gpa": 35.92, "failures": [], "structure_from_the_learned_potential": {"cubic_cell_side_angstrom": 10.827, "positions_angstrom": {"In": [[5.425, 1.544, 4.783], [4.083, 0.308, 10.518], [10.43, 1.363, 7.431], [5.355, 7.598, 5.695], [0.14, 4.582, 8.654], [6.704, 4.507, 3.657], [4.41, 4.418, 6.441], [8.127, 9.77, 5.458], [8.864, 4.498, 1.002], [5.339, 7.756, 8.644], [10.529, 7.527, 3.182], [9.631, 10.395, 2.112], [3.446, 5.891, 3.461], [1.935, 0.317, 2.161], [5.04, 9.705, 3.075], [0.798, 4.091, 2.393], [5.903, 3.325, 9.601], [2.351, 2.184, 4.752], [8.216, 1.193, 9.912], [9.883, 2.312, 4.231], [3.282, 5.344, 10.824], [7.365, 9.112, 0.129], [6.866, 1.871, 1.866], [5.575, 0.021, 7.793], [0.674, 1.88, 10.392], [8.223, 6.515, 8.539]], "O": [[9.304, 0.274, 4.038], [7.932, 0.251, 0.942], [5.66, 9.764, 9.714], [4.144, 3.782, 8.496], [0.799, 9.529, 3.182], [1.508, 5.681, 9.862], [7.396, 5.789, 2.122], [8.873, 2.562, 6.203], [6.634, 1.593, 8.654], [9.368, 4.974, 7.348], [6.905, 7.166, 10.111], [9.878, 7.864, 8.212], [2.781, 4.36, 1.935], [0.212, 0.336, 0.9], [1.482, 9.206, 6.028], [3.892, 2.129, 6.177], [6.925, 7.589, 7.269], [6.354, 0.418, 3.277], [2.799, 4.312, 4.964], [9.752, 8.191, 4.998], [8.312, 3.135, 2.91], [1.018, 2.049, 3.092], [3.466, 0.613, 3.738], [4.533, 9.1, 7.117], [4.04, 6.6, 1.599], [10.734, 4.224, 4.281], [1.015, 6.027, 7.113], [2.599, 1.673, 0.485], [5.211, 5.69, 4.615], [3.522, 0.436, 8.492], [6.282, 3.369, 5.777], [1.522, 8.568, 8.573], [1.543, 6.726, 4.002], [4.167, 6.417, 7.158], [9.639, 10.347, 6.805], [8.9, 9.894, 9.639], [5.16, 4.575, 0.256], [5.277, 1.807, 0.416], [0.125, 8.468, 0.001], [3.572, 9.934, 1.351], [0.537, 0.078, 8.965], [6.752, 8.557, 4.405], [9.707, 2.298, 9.118], [7.994, 5.243, 5.204], [0.617, 1.423, 5.647], [8.931, 8.457, 1.959], [3.733, 7.267, 9.836], [10.718, 3.5, 0.641], [4.014, 8.201, 4.084], [5.36, 3.008, 3.067], [1.234, 2.791, 8.398], [6.515, 0.203, 6.005], [10.492, 5.901, 1.861], [6.009, 8.462, 1.583], [6.952, 4.591, 8.059], [7.613, 3.055, 0.151], [9.461, 5.565, 9.987]], "W": [[10.681, 9.2, 9.231], [7.929, 4.08, 6.545]], "Zn": [[0.096, 10.295, 5.142], [3.053, 2.269, 8.025], [2.454, 6.789, 8.238], [4.053, 2.919, 1.504], [7.411, 7.643, 2.873], [5.964, 6.275, 0.855], [0.1, 7.73, 6.495], [0.086, 6.538, 0.089], [2.685, 9.719, 7.451], [1.075, 5.243, 5.382], [2.21, 8.632, 4.368], [3.958, 8.24, 0.665]]}}, "structure_relaxed_by_dft": {"cubic_cell_side_angstrom": 10.793, "positions_angstrom": {"In": [[5.431, 1.524, 4.755], [4.072, 0.309, 10.488], [10.409, 1.366, 7.411], [5.344, 7.574, 5.666], [0.133, 4.568, 8.658], [6.704, 4.496, 3.634], [4.417, 4.408, 6.436], [8.114, 9.657, 5.52], [8.841, 4.496, 0.987], [5.333, 7.786, 8.606], [10.49, 7.495, 3.172], [9.569, 10.367, 2.123], [3.439, 5.853, 3.45], [1.913, 0.306, 2.159], [5.018, 9.664, 3.056], [0.793, 4.078, 2.39], [5.886, 3.352, 9.57], [2.366, 2.167, 4.748], [8.178, 1.197, 9.855], [9.853, 2.282, 4.215], [3.276, 5.315, 10.779], [7.347, 9.091, 0.121], [6.845, 1.874, 1.84], [5.533, 0.073, 7.737], [0.667, 1.867, 10.363], [8.187, 6.498, 8.5]], "O": [[9.269, 0.24, 4.065], [7.905, 0.253, 0.927], [5.658, 9.771, 9.67], [4.106, 3.806, 8.493], [0.799, 9.477, 3.17], [1.5, 5.664, 9.847], [7.38, 5.772, 2.1], [8.856, 2.531, 6.174], [6.612, 1.637, 8.585], [9.336, 4.929, 7.347], [6.875, 7.158, 10.057], [9.855, 7.815, 8.187], [2.771, 4.333, 1.928], [0.181, 0.355, 0.918], [1.474, 9.154, 6.008], [3.911, 2.095, 6.18], [6.941, 7.646, 7.215], [6.334, 0.411, 3.23], [2.804, 4.286, 4.966], [9.699, 8.128, 4.986], [8.298, 3.117, 2.895], [1.024, 2.034, 3.093], [3.47, 0.593, 3.731], [4.517, 9.097, 7.066], [3.996, 6.583, 1.596], [10.687, 4.2, 4.276], [1.01, 5.985, 7.107], [2.588, 1.662, 0.497], [5.21, 5.661, 4.597], [3.498, 0.435, 8.472], [6.267, 3.333, 5.778], [1.527, 8.545, 8.558], [1.528, 6.677, 3.986], [4.175, 6.408, 7.131], [9.641, 10.282, 6.837], [8.861, 9.879, 9.576], [5.154, 4.566, 0.28], [5.267, 1.807, 0.395], [0.095, 8.476, 0.005], [3.536, 9.902, 1.348], [0.556, 0.102, 8.943], [6.724, 8.54, 4.379], [9.664, 2.324, 9.08], [7.968, 5.231, 5.192], [0.64, 1.399, 5.635], [8.895, 8.42, 1.938], [3.746, 7.235, 9.796], [10.681, 3.48, 0.637], [4.002, 8.15, 4.062], [5.345, 3.0, 3.064], [1.228, 2.794, 8.375], [6.535, 0.196, 5.978], [10.453, 5.881, 1.856], [5.977, 8.428, 1.558], [6.903, 4.625, 8.026], [7.596, 3.055, 0.135], [9.421, 5.561, 9.961]], "W": [[10.64, 9.188, 9.177], [7.904, 4.05, 6.528]], "Zn": [[0.1, 10.251, 5.129], [3.036, 2.271, 8.012], [2.456, 6.768, 8.211], [4.034, 2.895, 1.511], [7.382, 7.615, 2.859], [5.937, 6.287, 0.847], [0.096, 7.674, 6.475], [0.082, 6.554, 0.09], [2.668, 9.703, 7.422], [1.065, 5.211, 5.378], [2.207, 8.586, 4.355], [3.91, 8.213, 0.655]]}}, "run_times": ["melt and quench on the learned potential PET-MAD-S 1.6 (with VASP's single points, to correct its pressure), 6 runs (97 to 99 atoms): 2,293 to 4,562 s each on 16 vCPUs (AMD EPYC, Intel Xeon).", "r²SCAN+rVV10 relaxation in VASP, 6 runs (97 to 99 atoms): 2,175 to 5,337 s each on 16 vCPUs (AMD EPYC).", "r²SCAN response to a field in VASP, 4 runs (97 to 99 atoms): 2,190 to 4,251 s each on 16 vCPUs (AMD EPYC, Intel Xeon).", "r²SCAN+rVV10 force constants in VASP, 4 runs (97 to 99 atoms): 1,797 to 3,072 s each on 16 vCPUs (AMD EPYC).", "r²SCAN+rVV10 elastic constants in VASP, 6 runs (97 to 99 atoms): 3,204 to 3,669 s each on 16 vCPUs (AMD EPYC).", "HSE06 levels in VASP, 4 runs (97 to 99 atoms): 338 to 505 s each on 16 vCPUs (AMD EPYC).", "r²SCAN optical spectrum in VASP, 4 runs (97 to 99 atoms): 1,757 to 2,694 s each on 16 vCPUs (AMD EPYC, Intel Xeon)."]}